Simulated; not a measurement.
{"formula": "Na2MnP2O7", "space_group": "P-1", "property": "surface energy and band edges", "of": {"face": "(0 1 -1)", "termination": "NaO, with O at 0.57 Å beneath it as cut"}, "method": {"name": "r²SCAN+U (U = 1.7 eV on Mn) on a slab, with HSE06 for the band edges that are marked so", "program": "dft", "known_error": "Magnets with a gap are untested, and on ten faces of other crystals ionisation energies were on average 0.8 eV too low in r²SCAN and 0.4 eV off in HSE06, and up to 1.7 and 1.1 too low. No slab in those tests had a U."}, "notes": ["The slab was started in the crystal's magnetic order, and no other was tried at the face.", "The moments are sizes, for each element's outermost atoms, however deep those lie. Each is within a sphere whose radius is about 0.4 of its atom's shortest bond, so a change in that bond at the face changes the value by that alone.", "The cut breaks 16.6 Na–O (2.37 to 2.82 Å) and 4.1 Mn–O (2.12 Å) bonds per nm², for the two new faces together.", "With a U, the d or f electrons at a face may have several states, and no other was sought.", "The slab is bare and stoichiometric. A learned potential (PET-OMat) chose its cut and starting positions, from which r²SCAN+U relaxed it, with its middle held. A reconstruction may have been missed.", "The remaining notes are on the crystal's structure and ground state.", "In our tests on oxides of divalent Mn or Ni, the gap in r²SCAN with a U was mostly too narrow, by up to 1.8 eV.", "r²SCAN+U can choose the wrong magnetic order, or give one to a crystal that really has none."], "structure": {"cell": {"a": 5.319, "b": 6.569, "c": 9.407, "alpha": 109.88, "beta": 95.32, "gamma": 106.5}, "sites": [["Na", "2i", 0.1275, 0.2827, 0.0367], ["Na", "2i", 0.349, 0.645, 0.7316], ["Mn", "2i", 0.0865, 0.0975, 0.3611], ["P", "2i", 0.2552, 0.6627, 0.3899], ["P", "2i", 0.4288, 0.8267, 0.1318], ["O", "2i", 0.0616, 0.7998, 0.4187], ["O", "2i", 0.1005, 0.406, 0.3303], ["O", "2i", 0.2644, 0.9878, 0.164], ["O", "2i", 0.2718, 0.0458, 0.8261], ["O", "2i", 0.3254, 0.6412, 0.9713], ["O", "2i", 0.3773, 0.6822, 0.2434], ["O", "2i", 0.4852, 0.744, 0.524]], "relaxed_in": "r²SCAN+U (U = 1.7 eV on Mn)", "starting_structure": "a calculated one from the Materials Project", "slab": {"atoms": 144, "thickness_A": 18.0, "surface_cell": {"a": 9.47, "b": 10.64, "gamma": 106.8}}}, "values": {"surface_energy_J_per_m2": 0.41, "ionisation_energy_eV": 5.89, "electron_affinity_eV": 1.63, "ionisation_energy_hse06_eV": 6.6, "electron_affinity_hse06_eV": 1.33, "gap_at_face_eV": 4.26, "tensile_surface_stress_averaged_over_directions_N_per_m": 0.6, "outer_atoms_move_out_from_slab_middle_A": {"Na": -0.37, "O": 0.1}, "moment_within_spheres_of_topmost_atoms_μB": {"Mn": 4.18}, "their_moment_within_spheres_in_the_crystal_μB": {"Mn": 4.25}}, "ground_state": {"method": "r²SCAN+U", "program": "dft", "energy_above_hull_meV_per_atom": 3, "magnetic_order": "antiferromagnetic"}, "run_times": {"this_property": ["The learned potential PET-OMat, first guess at the structure, which DFT may not use (48 atoms): 11 s on 4 vCPUs (Intel Xeon).", "The learned potential PET-OMat, screening and relaxations of candidate slabs, 5 runs: from 13 s (at most 96 atoms) to 25 min (at most 200 atoms, 10 faces) on 16 vCPUs (AMD EPYC), summing to 49 min.", "r²SCAN+U relaxation in a fixed cell, 6 runs (spin-polarised, cell with vacuum): from 90 s (96 atoms, 6 k-points, 8 steps) to 7.9 min (240 atoms, 4 k-points, 9 steps) on 16 vCPUs (AMD EPYC), summing to 24 min.", "r²SCAN+U single point, 12 runs (spin-polarised): from 24 s (48 atoms, 3×3×3 k-mesh) to 6.2 min (240 atoms, 6 k-points, cell with vacuum) on 16 vCPUs (AMD EPYC), summing to 19 min.", "r²SCAN+U single point with band energies, 5 runs (spin-polarised): from 15 s (48 atoms, 12 k-points, bands at 1 k-point) to 12 min (240 atoms, 6 k-points, bands at 14 k-points, cell with vacuum) on 16 vCPUs (AMD EPYC), summing to 20 min.", "HSE06 single point with band energies (48 atoms, 12 k-points, bands at 1 k-point, spin-polarised): 58 s on 32 vCPUs (AMD EPYC).", "HSE06 single point, 3 runs (spin-polarised, cell with vacuum): from 4.0 min (96 atoms, 4 k-points) to 5.5 min (144 atoms, 2 k-points) on 16 vCPUs (AMD EPYC), summing to 15 min.", "Together these used 34 vCPU-hours.", "These runs were for 3 cuts of its faces together."]}}